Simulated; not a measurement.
{"formula": "AlVO4", "space_group": "C2/m", "property": "point defect", "of": {"defect": "Cl on O's site", "site": ["O", "4i", 0.1405, 0, 0.0088]}, "method": {"name": "r²SCAN supercell at one k-point, searched from several starting structures in PBEsol, relaxed in VASP, given its energies by single points in our DFT code, corrected for its size, and set against HSE06's band edges", "program": "VASP 6.6.1 for the supercells' structures, with our DFT code for their energies, our DFT code for the band edges and the permittivity, our DFT code for the search for higher spins, and pydefect 0.10.1 for the correction", "known_error": "Twenty donors' levels were 0.15 eV from measured ones on average, but the seven deeper than 0.1 eV were 0.4 off and the worst 1.4; formation energies were 0.5 eV off for Schottky and Frenkel pairs, nearly all in halides, and a like calculation of neutral oxygen vacancies was 0.8 eV off. All those tests but the oxygen vacancies' had VASP's energies for the supercells, and not our DFT code's. For those energies the cells weren't relaxed again in our DFT code, which would usually change the energies only slightly. A capture's relaxation and emission peak are more sensitive to that."}, "notes": ["The remaining notes are on the crystal's structure and ground state.", "In our tests on thirteen oxides of pentavalent V, the gap in r²SCAN was from 13% narrower than the measured one to 30% wider, and more often wider."], "caution": "Some of these results are doubtful; see the notes after them.", "values": {"host_band_gap_eV": 3.87, "stable_charges": null, "transition_levels": [{"charges": "+1/0", "above_valence_band_eV": 2.63, "below_conduction_band_eV": 1.24}], "formation_energy_with_fermi_level_at_valence_band_top_eV": {"+1": -0.65, "0": 1.98}, "formation_energy_with_fermi_level_in_mid_gap_eV": 1.28, "growth_for_these_energies": {"favours_the_defect": "most", "chemical_potentials_from_elements_at_0_K_eV": {"Cl": -1.2, "O": -1.82}, "in_equilibrium_with": ["Cl₂ gas at 1000 K and 1 bar", "solid Al₂O₃ from the Materials Project", "solid V₆O₁₃ from the Materials Project"]}, "unpaired_electrons": {"+1": 0, "0": 1}, "capture_of_a_carrier": {"charge_before": 0, "captures": "hole", "zero_phonon_line_eV": 2.63, "relaxation_energy_eV": 0.49, "mean_phonon_energy_meV": 91, "huang_rhys_factor": null, "classical_barrier_to_nonradiative_capture_eV": null, "emission_peak_if_radiative_eV": 2.14, "emission_width_at_300_K_eV": 0.51}}, "structure": {"cell": {"a": 11.665, "b": 3.601, "c": 6.372, "beta": 107.87}, "sites": [["Al", "4i", 0.2053, 0, 0.3179], ["V", "4i", 0.1012, 0, 0.7386], ["O", "4i", 0.0515, 0, 0.3465], ["O", "4i", 0.1405, 0, 0.0088], ["O", "4i", 0.2616, 0, 0.6476], ["O", "4i", 0.3667, 0, 0.3027]], "relaxed_in": "r²SCAN", "starting_structure": "a calculated one from the Alexandria database"}, "ground_state": {"method": "r²SCAN", "program": "our DFT code", "energy_above_hull_meV_per_atom": 11, "magnetic_order": "none"}, "notes_on_the_results": {"notes": ["Charges from +1 to −1 were calculated, in a supercell of 96 atoms whose images lie 9.6 Å apart. There, at one mean-value k-point, away from Γ, VASP relaxed twelve defect structures with PBEsol, and then, with r²SCAN, the best at each charge that the defect held. A relaxation stops, often at its first step in the second functional, once it is predicted to gain under 4 meV more in the first or 8 meV in the second, and that gain is counted. One that runs out of steps may have up to 50 meV left. The size correction (after Kumagai and Oba) uses a static permittivity of 11 to 32 by axis. Of three sites it is on the one that is lowest at a charge of +1, by 0.79 and 1.01 eV in PBEsol. Its other charges were started only there, and on another site its levels may differ. Of the four sites that O has, only three were calculated.", "Aligned by the mean electrostatic potential, HSE06's valence-band top lies 0.72 eV below r²SCAN's, and its conduction-band bottom 0.48 eV above r²SCAN's, whose gap is 2.68 eV with the supercell's settings. Unless it is said below, a deep level stays put while those edges move, so its depth changes by that edge's shift.", "The formation energies and levels are from single points in our DFT code with r²SCAN, at the same k-point, on the structures that VASP relaxed: the perfect cell's and the defect's at charges of +1, 0 and −1, and also as the trapped electron distorts it. The elements' energies are our DFT code's too, as the chemical potentials are. The structures, the spins, the orbitals that decide which states count and the relaxation that follows a capture are VASP's. So are r²SCAN's own gap and band edges above, and the energy by which the perfect crystal traps a carrier, which therefore compares only roughly with the energies here.", "At a charge of −1 the electron has a wide orbital made of the band's own states, so that electron's energy is counted from the conduction-band bottom, and moves with it from r²SCAN to HSE06.", "At a charge of +1, it has 1 V at 2.18 Å, 1 Al at 2.19 Å and 1 O at 2.59 Å, where O had 1 V at 1.64 Å, 1 Al at 1.88 Å and 1 O at 2.66 Å, and lies 0.3 Å off the site. At a charge of 0, with one unpaired electron and 76% of the atoms' spin on two V, it has 1 Al at 2.17 Å, 1 V at 2.21 Å and 1 O at 2.61 Å, where O had 1 V at 1.64 Å, 1 Al at 1.88 Å and 1 O at 2.66 Å, and lies 0.3 Å off the site. At a charge of −1, with two unpaired electrons and 81% of the atoms' spin on two V, it has 1 Al at 2.17 Å, 1 V at 2.24 Å and 1 O at 2.61 Å, where O had 1 V at 1.64 Å, 1 Al at 1.88 Å and 1 O at 2.66 Å, and lies 0.4 Å off the site.", "Where a closed shell's last filled and first empty orbitals lay close in energy and were at least partly localised, our DFT code relaxed it in r²SCAN both without spin and as a triplet. For the charge of −1, where they lay 0.04 eV apart, the triplet was then relaxed in VASP too, and there it lies 0.95 eV lower than the closed shell once the spread carriers have moved with the band edges (0.48 eV lower before), and so takes its place. No state with opposed spins and no net moment was sought.", "At a charge of 0 the defect can capture a hole from the valence-band top, which frees 2.63 eV. The atoms then move, by 0.8 amu^½ Å in mass-weighted distance, and give 0.49 eV to phonons, so the emission peaks at 2.14 eV. Of that relaxation, 0.23 eV is the correction for the cell's size, mostly for the ions' polarisation beyond it. The motion and its forces are only those within the cell. By the forces that set off that motion, the phonons' mean energy is 91 meV. That makes the band 0.50 eV wide at half its height in the cold, and 0.51 eV at 300 K. The classical barrier to capture and the Huang–Rhys factor are too sensitive to the small forces that were left on the initial structure to be given. Any error in HSE06's gap passes into these energies. Stiff modes rule the phonons' mean energy, so a Huang–Rhys factor made from it would be a lower bound. The hole is taken from its band's edge, though by this method it first traps itself in this crystal, by 0.50 eV, which would lower the zero-phonon line by as much. In our tests in GaN, this method's emission peaks were 0.15 to 0.9 eV too low.", "At a charge of −1 the extra electrons spread widely from each of the search's usual starting structures that settled in PBEsol, whose conduction band lies too low. A DX centre isn't ruled out.", "This method gives each carrier all of its band edge's move from r²SCAN to HSE06, or none of it, though a carrier may really take a part. Carriers in a wide orbital are given all of it, which raises the calculated state by 0.5 eV at a charge of −1, and may be too much. So the energy at a charge of −1 turns on that, and isn't settled. That leaves the list of stable charges and the level (0/−1) unsettled.", "At a charge of −1, but for the move of the conduction-band bottom to HSE06's, electrons are bound hardly more deeply than in the perfect crystal, if at all, and may lie on the host. So that charge isn't counted. Whether a charge more negative than 0 is stable isn't known, since that turns on an energy that this method can't give.", "These numbers aren't settled, and are only for information. The charges that came out stable are +1, 0 and −1. With the Fermi level at the valence-band top, the formation energy came out at 5.56 eV at a charge of −1. Counted from the valence-band top, the runs put the level (0/−1) at 3.58 eV.", "Cl₂ and O₂ are taken as no richer than at 1000 K and 1 bar, and all else is at 0 K. With the Fermi level less than 0.65 eV above the valence-band top its energy is below zero, so it would form until it had pushed the Fermi level back. The supercell's shape and volume were held, and the strain around this Cl reaches its images, so the formation energies may be too high or too low.", "Each charge's spin was chosen at a k-point that splits degenerate levels, and in PBEsol unless another came close there or a triplet was run as above, so a higher one may be the true one. Only the nearest neighbours are listed, so longer bonds may be left out. In such a compound of V, HSE06's gap may be too wide as well as too narrow, and the levels' depths err with it. The edges' error also passes into the formation energies of charged states, and of those with a shallow or localised carrier.", "The remaining notes are on the crystal's structure and ground state.", "The crystal lies 11 meV per atom above another structure of this formula, one from the Materials Project in space group P-1."]}, "run_times": {"this_property": ["Our DFT code, r²SCAN single point (12 atoms, 80 k-points): 7 s on 4 vCPUs (Intel Xeon).", "Our DFT code, HSE06 single point with band energies (12 atoms, 80 k-points, bands at 8 k-points): 76 s on 16 vCPUs (Intel Xeon).", "Our DFT code, r²SCAN single point with band energies (12 atoms, 196 k-points, bands at 4 k-points): 13 s on 4 vCPUs (Intel Xeon).", "Our DFT code, r²SCAN DFPT Γ-point phonons, permittivity and Born charges with their ground state (12 atoms, 120 k-points, further k-points of its own for the field's response): 20 s on 16 vCPUs (AMD EPYC).", "pydefect, finite-size charge corrections, 23 runs: 2 to 4 s each on 4 vCPUs, summing to 57 s.", "Our DFT code, r²SCAN relaxation of a supercell's atoms, to compare its spins, 2 runs (96 atoms, 1 k-point): 2.7 min (4 steps) and 9.1 min (spin-polarised, 7 steps) on 4 vCPUs (Intel Xeon).", "Our DFT code, r²SCAN single point, 5 runs (96 atoms, 1 k-point): from 28 s (charged cell) to 2.6 min (spin-polarised) on 4 vCPUs (Intel Xeon), summing to 6.2 min.", "Our DFT code, r²SCAN single point with band energies (12 atoms, 196 k-points, bands at 18 k-points): 26 s on 4 vCPUs (Intel Xeon).", "Its runs, timed or not, include those on the perfect crystal, and any on an element, but not those behind its hull of competing phases."]}}